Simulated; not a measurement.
{"fragment": "tmm", "formula": "C4H6", "abbreviations": {"tmm": "trimethylenemethane, C4H6"}, "face": "RuAl(110)", "about": "Part of a network of reactions for the thermal atomic layer deposition of RuAl on itself. The slab was cut from the crystal at rev-vdW-DF2's lattice (a = 2.993 Å), and is 6.3 Å thick, with its lowest 50% of atoms held and Al and Ru outermost. In rev-vdW-DF2 its surface energy is 42% above that of the lowest face that was tried, (100), at chemical potentials midway between those of the film's equilibria with its two neighbouring solids. In rev-vdW-DF2's tests of this slab with Cl, CO and an adatom, a finer k-mesh than the energies' moved an energy of adsorption by up to 0.007 eV (0.4%), a wider cell (where the site was the same) by 0.01 eV (0.6%), and more held layers by 0.05 eV (2.7%), where the percentages are of those energies' mean size. The clean slab has no moment in rev-vdW-DF2, but r²SCAN+rVV10 has a magnetic state that is 1 meV an atom lower, which isn't used.", "method": "Plane-wave PAW DFT. rev-vdW-DF2 made the structures and vibrations, from starts that learned potentials proposed, and r²SCAN+rVV10, optB88-vdW and RPBE are single points on those structures. optB88-vdW is close kin to rev-vdW-DF2, so their agreement shows little, and RPBE has no dispersion, so it binds large fragments too weakly. A star marks what is adsorbed. Each fragment is alone in its cell on a clean face, where a film that grows is crowded and rough. Energies are electronic, with no zero-point energy unless they say so. The slab is Al32Ru32, with its lowest 32 atoms held, in a cell of 1.01 nm² by 22.5 Å, with a dipole correction. Its k-mesh is 2×2 shifted for structures and 3×3 for energies, which are extrapolated from a Gaussian smearing of 0.2 eV. Each energy had a search for lower electronic states. rev-vdW-DF2's also tested for a magnet, and the other methods have spin only where it found one. Free molecules and solids were relaxed in rev-vdW-DF2 too, in cells and meshes of their own, and each method has one cutoff for them and the slab. Atoms count as bonded within 1.22 times the sum of their covalent radii plus 0.1 Å, and hollows of different stacking aren't told apart. Wavenumbers are with the slab held still, so by the reduced mass the stretch of a bond to one of its atoms is too low, by up to about half where that atom is much the lighter.", "search": "The learned potential PET-MAD relaxed 112 starts, which were made by docking it at random sites. It then tried 64 changes to the lowest. Another learned potential relaxed 144 more starts. DFT relaxed 5 of the proposed structures.", "known_errors": ["Against 9 binding energies of H, O and small molecules on Ru, Rh and Ir, derived from measurements, the mean absolute error was 0.33 eV (29% of the mean size) in rev-vdW-DF2, 0.49 (43%) in r²SCAN+rVV10, 0.33 (29%) in optB88-vdW and 0.29 (25%) in RPBE. In rev-vdW-DF2, all of them were too strong. RPBE's error is mostly that of NH₃ and two alkanes, which it binds too weakly or not at all. In rev-vdW-DF2, 7 differences between them of over 0.2 eV (0.61 on average) were 25% off, and 100% had the right sign. So rev-vdW-DF2 missed our pass mark (0.2 eV and 25%, with differences under 50% off and 85% right in sign). Trends between faces are barely tested. No measured case had a halogen, a precursor or a large ligand, or was on Mo or a compound.", "A random 75 early fragments were searched again, about three times as hard and from another seed. In rev-vdW-DF2 that found a state over 0.1 eV lower (3% of a mean formation energy) in 6 of them, by at most 0.8 eV. The larger ones among them had had about 50 to 65 starts on PET-MAD, where later ones have 112."], "first_starts_that_became_something_else_on_PET-MAD": {"cyclo[C(CH2)CH2CH2]*": 6}, "formation_energy_eV": {"reaction": "4 CH4(g) → tmm* + 5 H2(g)", "rev-vdW-DF2": 2.73, "r²SCAN+rVV10": 3.02, "optB88-vdW": 2.81, "RPBE": 4.23, "range": "1.50 eV, 47% of their mean size (0.29 eV without RPBE)", "signs": "agree"}, "in_rev-vdW-DF2": {"bonded": "C to 1 Ru (×4)", "bonds_to_the_slab_Å": {"C1–Ru(s)": [2.27], "C4–Ru(s)": [2.13], "C5–Ru(s)": [2.27], "C8–Ru(s)": [2.17]}, "own_bonds_Å": {"C1–C4": 1.44, "C4–C5": 1.44, "C4–C8": 1.48}, "bader_charge_e": -0.58, "bader_charges_e": {"C1": -0.24, "C4": -0.06, "C5": -0.24, "C8": -0.17}, "work_function_eV": {"clean": 4.91, "with_it": 4.41}, "d_band_centre_of_the_bonded_atoms_when_clean_eV": -0.83, "largest_move_of_a_slab_atom_Å": 0.25, "wavenumbers_cm-1": "95 114 134 316 328 383 385 419 588 622 742 764 834 910 920 963 964 1003 1013 1311 1319 1394 1431 1444 2949 2958 2959 3011 3051 3053", "poses_and_their_eV_above_it_on_the_structures_mesh": [["C to 1 Ru (×4)", 0.0], ["C to 2 Ru; H to 1 Ru; C to 1 Al and 1 Ru (×2); C to 1 Ru", 0.24], ["C to 1 Ru (×2); C to 1 Al; C to 1 Al and 1 Ru", 0.3]], "structure_Å": "C1 0.00 0.00 2.14; H2 0.47 -0.98 2.28; H3 0.58 0.81 2.60; C4 -1.43 0.07 2.22; C5 -1.97 1.40 2.14; H6 -1.39 2.21 2.60; H7 -3.05 1.52 2.28; C8 -2.29 -1.13 2.17; H9 -1.81 -2.02 2.62; H10 -3.28 -0.97 2.62; Ru(s) -1.02 0.65 0.22; Ru(s) -2.75 -1.80 0.15"}, "run_times": ["a search for a fragment's poses with the learned potential PET-MAD (74 atoms): 320 s on 16 vCPUs (AMD EPYC).", "relaxations with a learned potential, and not DFT (74 atoms): 26 s on one shared H100.", "rev-vdW-DF2 relaxation of a slab, 6 runs (64 to 74 atoms): 22 to 164 s each on 16 vCPUs (AMD EPYC, Intel Xeon).", "rev-vdW-DF2 single point on a slab, with a search for lower electronic states, 3 runs (64 to 74 atoms): 40 to 566 s each on 16 vCPUs (AMD EPYC, Intel Xeon).", "r²SCAN+rVV10 single point on a slab, with a search for lower electronic states, 2 runs (64 to 74 atoms): 60 to 281 s each on 16 vCPUs (AMD EPYC, Intel Xeon).", "optB88-vdW single point on a slab, with a search for lower electronic states, 2 runs (64 to 74 atoms): 61 to 79 s each on 16 vCPUs (Intel Xeon).", "RPBE single point on a slab, with a search for lower electronic states, 2 runs (64 to 74 atoms): 19 to 22 s each on 16 vCPUs (AMD EPYC, Intel Xeon).", "rev-vdW-DF2 force constants of an adsorbate by finite differences in the DFT code, 2 runs (74 atoms): 468 to 569 s each on 16 vCPUs (Intel Xeon)."]}